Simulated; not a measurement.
{"formula": "LaYTeO6", "space_group": "P-31c", "property": "large polarons", "method": {"name": "r²SCAN, by Fröhlich's model and Feynman's solution of it, from the band masses, the Born charges and the vibrations at Γ", "program": "dft", "known_error": "In our tests on six simple semiconductors and halides, the electrons' coupling lay within 20% of the value that follows from measurements in five (listed by Devreese, arXiv:cond-mat/0004497) and was half of it in CuCl (whose measured phonon we took from memory), and holes, edges of d or f bands and compounds of Pb, Bi or Po weren't tested."}, "notes": ["Spin–orbit coupling is left out. Where an edge is made of the levels of Te, other than s levels, it can change that carrier's mass severalfold, and the other values change with the mass.", "Masses are in electron masses, at the polar phonons' energy from each band edge, and α is the Fröhlich coupling. The model leaves out short-range forces, which can trap a carrier whatever its α.", "The remaining notes are on the crystal's structure and ground state.", "The gap in r²SCAN is typically 20 to 30% too narrow, by our tests."], "structure": {"cell": {"a": 5.582, "c": 9.959}, "sites": [["La", "2b", 0, 0, 0], ["Y", "2c", "1/3", "2/3", 0.25], ["Te", "2d", "2/3", "1/3", 0.25], ["O", "12i", 0.0439, 0.3835, 0.6406]], "relaxed_in": "r²SCAN", "starting_structure": "a calculated one from the Alexandria database"}, "values": {"electron_frohlich_coupling": null, "electron_polaron_binding_meV": null, "electron_polaron_mass_m_e": null, "hole_frohlich_coupling": null, "hole_polaron_binding_meV": null, "hole_polaron_mass_m_e": null, "mean_longitudinal_polar_phonon_meV": 51}, "ground_state": {"method": "r²SCAN", "program": "dft", "energy_above_hull_meV_per_atom": 81, "magnetic_order": "none"}, "notes_on_the_results": {"notes": ["ε∞ is 3.65 and ε₀ is 19.3, and 1/ε∞ − 1/ε₀, as a mean over directions, is 0.221. The longitudinal polar modes that screen most lie between 19 and 88 meV. One mean stands for them only roughly.", "Electrons, at M: the conductivity mass is 1.4, and α uses ⟨√m⟩² = 1.6. Summed over the polar modes, α is 4.73, and with a mean phonon of 52 meV the length √(ħ/2mω) is 6.9 Å. The polaron is bound by 263 meV, and its mass is 6.7. With the band's anisotropy, the coupling is taken to add to the polaron's mass as α = 5.32 would in a round band. By direction and band, the masses run from about 1.0 to 3.5 or more, so one mass stands for them only roughly. None of these numbers for the electrons counts as a value, since in r²SCAN another valley at Γ, or a flat stretch of the band, lies within 0.05 eV of their edge, and the model leaves that out.", "Holes, at M: the conductivity mass is 2.5, and α uses ⟨√m⟩² = 3.0. Summed over the polar modes, α is 6.78, and with a mean phonon of 50 meV the length √(ħ/2mω) is 5.1 Å. The polaron is bound by 391 meV, and its mass is 47. By direction and band, the masses run from about 1.7 to 9.5 or more, so one mass stands for them only roughly. The polaron's binding and mass are unsure, since so strongly coupled a carrier may well trap itself and hop, which a large polaron's model doesn't describe. None of these numbers for the holes counts as a value, since in r²SCAN another valley at Γ, or a flat stretch of the band, lies within 0.05 eV of their edge, and the model leaves that out."]}, "run_times": {"this_property": ["r²SCAN DFPT Γ-point phonons, permittivity and Born charges with their ground state (18 atoms, 48 k-points, further k-points of its own for the field's response): 58 s on 16 vCPUs (Intel Xeon).", "r²SCAN single point with band energies (18 atoms, 48 k-points, bands at 98 k-points): 11 s on 16 vCPUs (Intel Xeon).", "r²SCAN single point with band energies, 2 runs (18 atoms, 48 k-points, bands at 3 k-points): 7 to 8 s each on 4 vCPUs (Intel Xeon).", "Together these used 19 vCPU-minutes."]}}